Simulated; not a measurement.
{"formula": "Cu2HgF4", "space_group": "C2/c", "property": "magnetic ground state among collinear orders", "method": {"name": "r²SCAN", "program": "dft", "known_error": "On oxides and halides that come out as metals without a U in our tests, it told rightly whether a magnet has a net moment or is an antiferromagnet in 25 of 44, and gave moments to 32 of 38 that have no magnetic order. Its competing phases and elements may have used any of our builds. Put on one zero, their energies agreed within 0.13 meV per atom in nine of ten, but about one magnetic run in fifty ended in another state."}, "notes": ["The moments are spins alone, and a site's is that within a sphere whose radius is about 0.4 of its atom's shortest bond.", "A label such as Cu1 counts that element's sites, in the structure's order.", "The values with spin–orbit coupling rest on a further run, with no atom moved and the spins started along c. All the others leave it out.", "Without a U, r²SCAN can turn an insulating oxide or halide with moments into a metal.", "r²SCAN can give a metal moments that are too large, or that the real one lacks, and can choose the wrong order."], "caution": "Some of these results are doubtful; see the notes after them.", "structure": {"cell": {"a": 9.709, "b": 8.811, "c": 5.525, "beta": 115.82}, "sites": [["Cu", "4a", 0, 0, 0], ["Cu", "4c", 0.25, 0.25, 0], ["Hg", "4e", 0, 0.4833, 0.25], ["F", "8f", 0.0909, 0.1958, 0.0946], ["F", "8f", 0.1888, 0.0881, 0.7461]], "relaxed_in": "r²SCAN", "starting_structure": "a calculated one from the Alexandria database"}, "values": {"magnetic_order": "ferromagnetic", "kind_of_order_is_decided_in_this_method": false, "net_moment_μB_per_formula_unit": 1.7, "magnetisation_T": 0.19, "site_moments_μB": {"Cu1": 0.63, "Cu2": 0.67, "F1": 0.1, "F2": 0.1}, "spin_polarisation_at_fermi_level_percent": -89, "with_spin_orbit": {"sizes_of_spin_moments_μB": {"Cu": 0.63}, "net_spin_moment_μB_per_formula_unit": 1.62}, "without_it_on_the_same_k_points": {"sizes_of_spin_moments_μB": {"Cu": 0.63}, "net_spin_moment_μB_per_formula_unit": 1.62}, "list_of_orders": [{"order": "parallel spins", "energy_meV_per_magnetic_atom": 0}, {"order": "spins opposed in half of the Cu1–Cu1 pairs at 2.76 Å, half of the Cu1–Cu2 pairs at 3.28 Å, none at 3.54 Å and half of the Cu2–Cu2 pairs at 4.42 Å", "energy_meV_per_magnetic_atom": 2.1}, {"order": "spins opposed in all of the Cu1–Cu1 pairs at 2.76 Å, all of the Cu1–Cu2 pairs at 3.28 Å, none at 3.54 Å and all of the Cu2–Cu2 pairs at 4.42 Å", "energy_meV_per_magnetic_atom": 3.8}]}, "ground_state": {"method": "r²SCAN", "program": "dft", "energy_above_hull_meV_per_atom": 76}, "notes_on_the_results": {"notes": ["By their coarse meshes of k-points, the list's energies can be several meV off.", "The polarisation is averaged over about 0.1 eV, and is negative since it favours the minority spin.", "The magnetic order is undecided, since the lowest states are too close to rank with confidence. One of them has opposed spins and no net moment, and the values are for another.", "This is the lowest state found from 15 collinear starts. The list's distances and energies, per Cu, are from rougher runs with fewer k-points, on the structure relaxed from parallel spins. With the two compared states relaxed and with the full k-points, the best other state lies 1.1 meV per Cu higher. The list leaves out further states, from +5.1 up."]}}